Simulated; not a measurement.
{"material": "amorphous SiO₂/largely crystalline HfO₂ with an oxide layer of 50% Lu and 50% Nd", "family": "dipole layers between amorphous silica and largely crystalline hafnia", "design": {"dopant": "Lu", "codopant": "Nd", "share": 50}, "added_cations_1e14_per_cm2": {"Lu": 3.63, "Nd": 3.63}, "method": "Learned potentials made this structure. NEP89 quenched the two films, and PET-MAD relaxed them, and then, with every mass set to 25 u, melted the middle of the stack at 5000 K, held it at 3200 K for 4.5 ps, cooled it to 1400 K in 9 ps and then to 100 K, and relaxed it. r²SCAN in our DFT code at 500 eV (PAW, Γ point, dipole correction) then relaxed it for up to 12 steps, towards 0.12 eV/Å. Atoms tagged 0 stayed where the potentials put them, and those tagged 2 moved as one body. The undoped stacks' and crystalline oxides' values were calculated beforehand in our DFT code, with the same PAW files. A threshold shift is the vacuum step of a blank, which is the same stack with a layer of HfO₂, less this stack's. The learned potential is poor for open 4f shells, so it melted La in place of Nd, and only the DFT relaxation tells the two apart. There Nd is trivalent, with its 4f electrons held in the core, so their levels are left out of the gap.", "check_against_measurements": "This method missed its check: for six elements, differences between mean shifts were 0.32 V off, where 0.25 was allowed and predicting no change gives 0.44. That supports a large change's direction, and not its size. The other quantities are unchecked. No measured shift was compared for Lu. No measured shift was compared for Nd.", "limits": "There is no silicon channel, gate metal or fixed charge, and the layer was put at the interface by hand. The potentials have no explicit long-range electrostatics. PET-MAD's energies favour large dipoles more than r²SCAN's do, so it probably exaggerates differences between layers. The slab's free faces can set its gap. The melt's height is fixed by an assumed volume for each oxide, which the added thickness mostly repeats.", "note": "This is one small glass. Its step scatters from glass to glass by 0.6 to 1.2 V, depending on the layer, so only the mean of many is a prediction. A state's shares are as our DFT code divides it among the atoms, and another division would give other shares.", "caution": "Some of these results are doubtful; see the notes after them.", "zero_of_the_shifts": "The blank only adds HfO₂ to HfO₂, which should shift nothing, yet its vacuum step lies 0.26 ± 0.05 V from that of the stack with no layer, for an unknown cause. So the zero of these shifts is unsure by about that much, and those from the blank were mostly more negative than the measured ones.", "threshold_shift_of_all_cells_V": {"mean": -0.295, "standard_error": 0.064, "cells": 128, "mean_from_the_stack_with_no_layer": -0.03}, "r2SCAN": {"vacuum_step_hafnia_less_silica_eV": 0.251, "slab_gap_eV": 3.154, "highest_filled_state_shares": {"O": 0.93, "Si": 0.0, "Hf": 0.04, "Lu": 0.02, "Nd": 0.01}, "lowest_empty_state_shares": {"O": 0.64, "Si": 0.26, "Hf": 0.0, "Lu": 0.07, "Nd": 0.02}, "threshold_shift_V": -1.305, "largest_force_left_eV_per_angstrom": 0.769, "dopants": {"Lu": {"effective_coordination_number": 5.02, "oxygen_bond_angstrom": 2.212, "share_of_its_oxygens_on_Si": 0.47, "share_of_its_oxygens_on_Hf": 0.58}, "Nd": {"effective_coordination_number": 5.04, "oxygen_bond_angstrom": 2.382, "share_of_its_oxygens_on_Si": 0.33, "share_of_its_oxygens_on_Hf": 0.71}}, "Si_O_Si_bridges": 41, "oxygens_on_one_Si": 14, "O_O_bonds": 0}, "structure_from_the_learned_potentials": {"cell_angstrom": [10.5, 10.5, 29.0], "elements": "O Si O O O Si Si Si Si O O Si O O Si O O Si O O O Si O O O O O Si Si Si O O O O O Si O Si O Si O O O Si Si O O O Si Si O O Si O Si O O O O O O Si O O Si O O O O O O Si Hf O O Hf O Hf O Hf O O Hf O Hf O O O O O Hf Hf Hf O O Hf O O O Hf O Hf O Hf O O O O Hf Hf Hf Hf O Hf O O O Hf O O O O O Hf O Hf O O O O Hf O O O O Hf O O O O O Hf O O Lu Nd Lu O Nd O Lu O O Lu O O Nd O O O Nd O O O", "tags": "00010110100001111010110111100011010001011100000110011110100001100101011122221121112222111111222122112222111122111222211221212211111221112122221111111111111111111111", "positions_angstrom": [[9.705, 2.914, 5.109], [5.353, 4.503, 6.52], [2.316, 9.972, 5.634], [5.348, 4.399, 10.378], [0.91, 6.389, 7.45], [4.293, 6.588, 16.834], [5.097, 0.214, 11.696], [0.956, 6.766, 5.85], [1.546, 8.859, 13.664], [6.154, 0.969, 7.715], [7.594, 1.298, 5.547], [10.492, 2.656, 8.259], [0.578, 3.699, 7.164], [5.746, 7.969, 9.212], [4.205, 3.785, 9.244], [4.845, 5.313, 17.703], [2.376, 10.164, 9.93], [9.18, 1.547, 5.886], [5.504, 0.108, 10.1], [6.654, 5.392, 6.14], [9.738, 2.475, 12.19], [9.132, 8.849, 13.397], [1.204, 1.643, 8.637], [1.236, 4.381, 12.49], [8.083, 8.871, 14.619], [3.696, 1.12, 11.763], [4.925, 2.946, 15.798], [7.882, 5.614, 7.146], [3.874, 9.891, 6.17], [2.011, 6.292, 8.635], [1.616, 9.991, 12.498], [7.291, 6.247, 10.273], [5.508, 2.968, 6.003], [5.026, 6.515, 12.705], [10.183, 0.298, 5.536], [0.75, 9.684, 6.099], [4.953, 0.424, 5.468], [7.29, 7.621, 9.257], [9.308, 1.839, 7.484], [10.422, 3.681, 13.14], [8.169, 8.843, 9.901], [2.821, 4.724, 9.228], [0.666, 5.363, 5.027], [6.073, 1.426, 6.15], [3.725, 6.947, 6.333], [9.153, 5.271, 6.301], [5.13, 4.514, 8.141], [1.573, 6.84, 10.055], [8.933, 2.576, 10.799], [10.303, 4.247, 5.843], [4.221, 5.457, 5.875], [9.921, 3.22, 9.649], [1.062, 0.069, 9.058], [10.383, 10.208, 10.078], [6.97, 4.672, 9.88], [3.804, 10.355, 7.734], [5.288, 6.525, 15.522], [2.442, 7.147, 5.397], [4.506, 8.368, 6.096], [0.769, 9.697, 7.732], [0.193, 8.203, 5.633], [8.878, 10.12, 10.641], [8.314, 1.13, 10.368], [7.91, 7.113, 7.796], [4.909, 0.551, 8.684], [2.742, 8.853, 14.746], [7.689, 4.542, 8.367], [4.231, 2.168, 9.052], [3.37, 6.848, 7.929], [4.105, 9.274, 11.751], [7.712, 3.643, 10.869], [2.797, 10.294, 11.483], [0.896, 6.488, 23.534], [0.887, 2.485, 21.966], [0.895, 5.011, 22.15], [4.393, 1.234, 23.547], [9.166, 0.839, 15.6], [0.574, 10.334, 19.394], [2.645, 5.337, 23.966], [0.925, 3.336, 19.273], [2.643, 3.913, 20.351], [1.784, 3.093, 17.367], [6.143, 3.897, 22.44], [6.145, 0.085, 23.973], [0.892, 1.23, 23.546], [7.891, 10.264, 22.152], [5.985, 9.291, 20.294], [10.0, 7.577, 16.622], [2.942, 9.352, 20.345], [9.35, 1.021, 19.376], [3.503, 2.17, 16.882], [4.397, 4.713, 19.642], [7.894, 6.486, 23.537], [4.39, 7.734, 21.959], [0.893, 10.266, 22.145], [6.456, 4.282, 16.497], [2.642, 2.527, 23.921], [7.889, 2.487, 21.961], [3.869, 0.343, 17.684], [9.219, 9.32, 16.362], [6.146, 7.777, 23.914], [7.893, 1.235, 23.545], [4.394, 10.262, 22.158], [2.643, 3.895, 22.445], [7.28, 2.591, 17.095], [8.894, 9.968, 12.248], [1.719, 1.412, 19.52], [2.837, 6.446, 16.176], [6.143, 9.148, 22.442], [9.642, 9.151, 22.431], [7.831, 10.081, 19.649], [0.309, 1.918, 16.224], [1.299, 8.469, 18.65], [4.394, 6.481, 23.542], [2.637, 7.78, 23.912], [9.636, 2.531, 23.923], [7.889, 7.736, 21.952], [0.97, 6.943, 19.797], [3.061, 6.463, 19.865], [9.644, 5.342, 23.964], [4.393, 5.01, 22.151], [0.378, 10.405, 17.346], [9.644, 7.782, 23.902], [4.377, 7.997, 19.765], [4.39, 2.483, 21.961], [2.642, 9.148, 22.437], [6.78, 1.271, 19.516], [9.337, 6.652, 19.508], [9.643, 9.208, 20.365], [4.35, 2.944, 18.627], [7.649, 5.772, 20.119], [9.645, 0.087, 23.962], [6.144, 5.335, 23.965], [5.837, 6.539, 19.894], [6.974, 3.796, 14.515], [8.15, 2.709, 18.966], [2.639, 0.085, 23.965], [7.924, 5.629, 15.99], [7.893, 5.014, 22.149], [0.896, 7.736, 21.948], [6.14, 2.528, 23.916], [9.642, 3.899, 22.446], [6.237, 4.047, 20.372], [7.917, 9.438, 17.818], [3.546, 6.794, 14.217], [7.089, 1.605, 14.759], [0.35, 6.189, 11.885], [6.161, 0.496, 12.789], [7.401, 5.996, 13.824], [9.864, 3.063, 17.753], [2.448, 9.497, 16.836], [2.115, 1.028, 15.799], [0.101, 3.091, 14.628], [9.544, 5.713, 17.427], [7.696, 4.781, 18.396], [4.272, 7.99, 17.712], [4.371, 6.952, 10.706], [9.374, 4.924, 12.991], [1.735, 7.372, 12.994], [0.055, 9.124, 14.251], [4.364, 1.015, 19.914], [9.525, 3.808, 20.268], [9.243, 7.443, 12.643], [0.884, 5.326, 18.683]]}, "structure_after_r2SCAN": {"cell_angstrom": [10.5, 10.5, 29.0], "elements": "O Si O O O Si Si Si Si O O Si O O Si O O Si O O O Si O O O O O Si Si Si O O O O O Si O Si O Si O O O Si Si O O O Si Si O O Si O Si O O O O O O Si O O Si O O O O O O Si Hf O O Hf O Hf O Hf O O Hf O Hf O O O O O Hf Hf Hf O O Hf O O O Hf O Hf O Hf O O O O Hf Hf Hf Hf O Hf O O O Hf O O O O O Hf O Hf O O O O Hf O O O O Hf O O O O O Hf O O Lu Nd Lu O Nd O Lu O O Lu O O Nd O O O Nd O O O", "tags": "00010110100001111010110111100011010001011100000110011110100001100101011122221121112222111111222122112222111122111222211221212211111221112122221111111111111111111111", "positions_angstrom": [[9.705, 2.914, 5.109], [5.353, 4.503, 6.52], [2.316, 9.972, 5.634], [5.376, 4.269, 10.369], [0.91, 6.389, 7.45], [3.9, 5.834, 16.527], [5.029, 0.062, 11.652], [0.956, 6.766, 5.85], [1.483, 8.499, 13.561], [6.154, 0.969, 7.715], [7.594, 1.298, 5.547], [10.492, 2.656, 8.259], [0.578, 3.699, 7.164], [5.629, 7.993, 9.111], [4.222, 3.754, 9.245], [4.521, 4.649, 17.49], [2.259, 10.113, 9.965], [9.18, 1.547, 5.886], [5.496, 0.098, 10.086], [6.654, 5.392, 6.14], [9.948, 2.586, 12.123], [9.027, 8.497, 13.108], [1.204, 1.643, 8.637], [1.371, 4.445, 12.999], [7.948, 8.236, 14.275], [3.648, 0.981, 11.788], [4.714, 2.33, 15.567], [7.882, 5.614, 7.146], [3.874, 9.891, 6.17], [2.011, 6.292, 8.635], [1.63, 9.807, 12.586], [7.116, 6.295, 10.204], [5.508, 2.968, 6.003], [4.771, 6.106, 12.561], [10.183, 0.298, 5.536], [0.75, 9.684, 6.099], [4.953, 0.424, 5.468], [7.175, 7.675, 9.195], [9.308, 1.839, 7.484], [10.43, 3.648, 13.356], [8.006, 8.962, 9.788], [2.846, 4.716, 9.251], [0.666, 5.363, 5.027], [6.073, 1.426, 6.15], [3.725, 6.947, 6.333], [9.153, 5.271, 6.301], [5.13, 4.514, 8.141], [1.59, 6.816, 10.046], [8.978, 2.662, 10.844], [10.303, 4.247, 5.843], [4.221, 5.457, 5.875], [9.929, 3.272, 9.627], [0.998, 0.073, 9.066], [10.25, 10.276, 10.012], [6.951, 4.691, 9.871], [3.804, 10.355, 7.734], [4.927, 5.659, 15.247], [2.442, 7.147, 5.397], [4.506, 8.368, 6.096], [0.769, 9.697, 7.732], [0.193, 8.203, 5.633], [8.76, 10.161, 10.617], [8.272, 1.236, 10.49], [7.91, 7.113, 7.796], [4.909, 0.551, 8.684], [2.549, 8.202, 14.703], [7.689, 4.542, 8.367], [4.206, 2.144, 9.027], [3.37, 6.848, 7.929], [4.049, 9.141, 11.617], [7.819, 3.808, 10.921], [2.723, 10.173, 11.508], [0.644, 5.773, 23.254], [0.636, 1.771, 21.686], [0.644, 4.296, 21.87], [4.142, 0.519, 23.266], [8.929, 0.29, 15.347], [0.27, 9.694, 19.167], [2.394, 4.622, 23.686], [0.672, 2.674, 19.022], [2.379, 3.241, 20.091], [1.582, 2.416, 17.187], [5.891, 3.182, 22.16], [5.894, -0.629, 23.693], [0.64, 0.516, 23.266], [7.64, 9.549, 21.872], [5.72, 8.606, 20.002], [9.816, 7.035, 16.344], [2.753, 8.662, 20.058], [9.05, 0.372, 19.185], [3.31, 1.511, 16.669], [4.16, 3.995, 19.422], [7.642, 5.772, 23.257], [4.138, 7.02, 21.679], [0.642, 9.551, 21.865], [6.204, 3.857, 16.303], [2.391, 1.813, 23.64], [7.637, 1.772, 21.68], [3.692, -0.316, 17.456], [8.992, 8.757, 16.115], [5.894, 7.062, 23.634], [7.641, 0.52, 23.264], [4.143, 9.547, 21.877], [2.392, 3.18, 22.164], [7.001, 2.081, 16.874], [8.808, 9.834, 12.196], [1.478, 0.718, 19.275], [2.473, 5.577, 15.85], [5.892, 8.434, 22.162], [9.391, 8.437, 22.15], [7.556, 9.43, 19.388], [0.089, 1.299, 16.054], [1.023, 7.821, 18.44], [4.142, 5.767, 23.261], [2.386, 7.065, 23.631], [9.384, 1.816, 23.642], [7.638, 7.022, 21.672], [0.738, 6.265, 19.551], [2.804, 5.774, 19.621], [9.393, 4.627, 23.684], [4.141, 4.296, 21.871], [0.093, 9.785, 17.119], [9.392, 7.067, 23.621], [4.136, 7.276, 19.47], [4.138, 1.768, 21.681], [2.39, 8.433, 22.156], [6.479, 0.596, 19.234], [9.1, 6.024, 19.231], [9.352, 8.537, 20.101], [4.11, 2.244, 18.429], [7.447, 5.108, 19.877], [9.393, -0.628, 23.682], [5.892, 4.62, 23.685], [5.601, 5.838, 19.649], [6.783, 3.426, 14.337], [7.844, 2.075, 18.745], [2.387, -0.63, 23.685], [7.574, 5.309, 15.863], [7.641, 4.299, 21.869], [0.644, 7.021, 21.668], [5.889, 1.813, 23.635], [9.39, 3.184, 22.165], [6.048, 3.332, 20.08], [7.663, 8.808, 17.542], [3.044, 5.808, 13.853], [6.844, 1.223, 14.706], [0.247, 5.976, 11.741], [6.122, 0.171, 12.74], [7.089, 5.627, 13.728], [9.619, 2.331, 17.569], [2.217, 8.86, 16.71], [1.881, 0.391, 15.591], [-0.081, 2.83, 14.726], [9.316, 5.181, 17.156], [7.468, 4.19, 18.115], [3.882, 7.241, 17.392], [4.285, 6.884, 10.644], [9.377, 4.874, 13.138], [1.692, 7.154, 12.656], [-0.078, 8.656, 14.021], [4.131, 0.27, 19.665], [9.223, 3.2, 20.018], [9.175, 7.286, 12.073], [0.616, 4.661, 18.416]]}, "notes_on_the_results": {"known_limit": "Where our DFT code holds a lanthanide's 4f shell in the core, it uses pslibrary's PAW files with an added f projector. That projector was set by agreement with VASP, so a repeat in VASP isn't wholly independent. "}, "run_times": ["melt and quench of 2 cells with the learned potential PET-MAD, 64 runs (164 atoms): 2,451 to 6,297 s each on 4 vCPUs (AMD EPYC, Intel Xeon).", "r²SCAN relaxation in our DFT code, 128 runs (164 atoms): 128 to 1,250 s each on 16 vCPUs (AMD EPYC, Intel Xeon).", "HSE06 single point in our DFT code, 4 runs (164 atoms): 422 to 1,020 s each on 16 vCPUs (AMD EPYC, Intel Xeon)."]}